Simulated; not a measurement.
{"formula": "Li7TaO6", "space_group": "R3", "property": "point defect", "of": {"defect": "C on O's site", "site": ["O", "9b", 0.0487, 0.6766, 0.0949]}, "method": {"name": "r²SCAN supercell at one k-point, searched from several starting structures in PBEsol, corrected for its size, and set against HSE06's band edges", "program": "VASP 6.6.1, with our DFT code for the band edges and the permittivity, and pydefect 0.10.1 for the correction", "known_error": "Twenty-four acceptors' levels were 0.26 eV from measured ones on average, and mostly too deep; formation energies were 0.5 eV off for Schottky and Frenkel pairs, nearly all in halides, and a like calculation of neutral oxygen vacancies was 0.8 eV off."}, "notes": ["The band edges are HSE06's, by our DFT code, 6.1 eV apart. Aligned by the mean electrostatic potential, HSE06's valence-band top lies 0.77 eV below r²SCAN's, and its conduction-band bottom 0.32 eV above r²SCAN's, whose gap is 5.01 eV with the supercell's settings. These values leave out spin–orbit coupling, which narrows the ground state's gap by 0.05 eV. Unless it is said below, a deep level stays put while those edges move, so its depth changes by that edge's shift.", "Each charge's spin was chosen in PBEsol, at a k-point that splits degenerate levels, so a higher one may be the true one. Only the nearest neighbours are listed, so longer bonds may be left out.", "The remaining notes are on the crystal's structure and ground state.", "In a wide-gap oxide of Ti, V, Nb, Ta, Mo or W, the gap in r²SCAN is typically 0 to 15% below the measured edge of absorption, by our tests."], "caution": "Some of these results are doubtful; see the notes after them.", "values": {"stable_charges": null, "transition_levels": null, "formation_energy_with_fermi_level_at_valence_band_top_eV": null, "formation_energy_with_fermi_level_in_mid_gap_eV": null}, "structure": {"cell": {"a": 5.516, "c": 14.574}, "sites": [["Li", "3a", 0, 0, 0], ["Li", "9b", 0.0059, 0.3893, 0.4619], ["Li", "9b", 0.0163, 0.7291, 0.564], ["Ta", "3a", 0, 0, 0.3475], ["O", "9b", 0.0487, 0.6766, 0.0949], ["O", "9b", 0.0555, 0.3539, 0.932]], "relaxed_in": "r²SCAN", "starting_structure": "a calculated one from the Materials Project"}, "ground_state": {"method": "r²SCAN", "program": "our DFT code", "energy_above_hull_meV_per_atom": 35, "magnetic_order": "none"}, "notes_on_the_results": {"notes": ["Charges from +4 to −2 were calculated, in a supercell of 84 atoms whose images lie 9.7 Å apart. There, at one mean-value k-point, away from Γ, VASP relaxed 22 defect structures with PBEsol, and then, with r²SCAN, the best at each charge that the defect held. A relaxation stops, often at its first step in the second functional, once it is predicted to gain under 4 meV more in the first or 8 meV in the second, and that gain is counted. One that runs out of steps may have up to 50 meV left. The size correction (after Kumagai and Oba) uses a static permittivity of 11.4 to 14.2 by axis. Of two sites it is on the one that is lowest at a charge of −2, by 0.09 eV in PBEsol. Its other charges were started only there, and on another site its levels may differ.", "The defect's levels aren't settled, since at a charge of +4, +3, +2 and +1 the whole cell rearranged. Started from the same rearrangement, the perfect supercell gains nothing that matters in PBEsol, so the rearrangement is the defect's own, and reaches too far for this cell.", "The study goes on without counting those runs of the defect, so none of the numbers below is settled. That leaves no calculated state at a charge of +4 and +3, though one there may be stable. It may lie far lower, so any formation energy below may be far too high, and any charge beyond those that were calculated is a guess. As the Fermi level rises through the gap, the defect's charge goes from +2 to 0, then −1, then −2. (+2/0) lies 2.69 eV above the valence-band top and 3.41 eV below the conduction-band bottom. It takes more than one electron at once (negative U), and there the charge +1 lies 1.02 eV higher. (0/−1) isn't settled: it comes out 3.39 eV above the valence-band top and 2.71 eV below the conduction-band bottom, but would move towards the trapped hole's level by as much as that one is too deep. The crossing (0/−2) doesn't depend on that, and lies 3.78 eV above the valence-band top. (−1/−2) lies 4.18 eV above the valence-band top and 1.91 eV below the conduction-band bottom: its hole traps itself on and around one C (one with 5 Li and 1 Ta neighbours). That comes from the closed shell's own orbital, counted from the band edge, which avoids the self-interaction that spreads such a carrier. This level moves with that edge, so HSE06's shift is no part of its depth.", "At a charge of −2, it has 1 Ta at 1.88 Å and 5 Li at 1.93 to 2.14 Å, where O had 4 Li at 1.86 to 2.01 Å and 1 Ta at 1.98 Å. At a charge of 0, with two unpaired electrons and 64% of the atoms' spin on one C, it has 5 Li at 1.99 to 2.32 Å and 1 Ta at 2.13 Å, where O had 5 Li at 1.86 to 2.38 Å and 1 Ta at 1.98 Å. At a charge of +2, it has 1 O at 1.32 Å, 1 Li at 2.09 Å and 1 Ta at 2.10 Å, where O had 4 Li at 1.86 to 2.01 Å and 1 Ta at 1.98 Å (of which 3 Li are now 2.55 to 4.02 Å away), and lies 1.3 Å off the site, and 2 Li atoms have moved 0.9 to 1.1 Å off their sites. At a charge of −1 the defect has the trapped hole. 39% of its orbital is on one C, with 25% on one Ta and 7% on one O nearby. The C's bond to Ta, of 1.88 Å, lengthens by 0.07 Å, and its 5 bonds to Li, of 1.93 to 2.14 Å, lengthen by between 0.02 and 0.07 Å.", "Formation energy, not settled: 4.44 eV with the Fermi level in mid-gap (−0.93 eV at the valence-band top and −0.18 eV at the conduction-band bottom), under the conditions of growth that favour the defect most, with chemical potentials, counted from the elements at 0 K, of 0.00 eV for C and −4.63 eV for O, in equilibrium with elemental C, solid Li₂O from the Materials Project and solid TaC from the Materials Project. Where the energy is below zero, the defect would form until it had moved the Fermi level. These energies put the crystal 35 meV per atom above its competing phases of other formulas, so it is taken as level with them, which narrows the chemical potentials' range or fixes them.", "At a charge of −1 the defect can capture an electron from the conduction-band bottom, which frees 1.91 eV. Its luminescence isn't settled, since its levels aren't, so these numbers are only for information. The atoms then move, by 1.5 amu^½ Å in mass-weighted distance, and give 0.89 eV to phonons, so the emission peaks at 1.02 eV. Of that relaxation, 0.42 eV is the correction for the cell's size, mostly for the ions' polarisation beyond it. The motion and its forces are only those within the cell. By the forces that set off that motion, the phonons' mean energy is 72 meV, and so the Huang–Rhys factor is 12. That makes the band 0.59 eV wide at half its height in the cold, and 0.63 eV at 300 K. The two states' parabolas cross 0.30 eV up, which is the classical barrier to capture without light. Any error in HSE06's gap passes into these energies.", "At a charge of +4, +3, +2, +1 and 0 at least one starting structure didn't settle, or rearranged the whole cell, and is left out.", "These further numbers aren't settled. States at a charge of +4, +3, +2 and +1 aren't counted, since the whole cell rearranged. If they are counted, then by r²SCAN's own states, at +4, +3, +2, +1, 0, −1 and −2, without the trapped one, (+4/+1) lies 2.74 eV above the valence-band top, (+1/0) lies 2.85 eV below the conduction-band bottom, the uncounted state at a charge of +3 misses being stable by 1.03 eV and the uncounted state at a charge of +2 misses being stable by 0.43 eV. The formation energy in mid-gap is then 4.24 eV, under the conditions of growth that favour the defect most."]}, "run_times": {"this_property": ["Our DFT code, HSE06 single point with band energies (14 atoms, 50 k-points, bands at 4 k-points): 29 s on 16 vCPUs (AMD EPYC).", "Our DFT code, r²SCAN single point with band energies (14 atoms, 196 k-points, bands at 4 k-points): 10 s on 4 vCPUs (AMD EPYC).", "Our DFT code, r²SCAN DFPT Γ-point phonons, permittivity and Born charges with their ground state (14 atoms, 4×4×4 k-mesh, further k-points of its own for the field's response): 13 s on 16 vCPUs (AMD EPYC).", "pydefect, finite-size charge corrections, 32 runs: 2 to 4 s each on 4 vCPUs, summing to 85 s.", "Its runs, timed or not, include those on the perfect crystal, and any on an element, but not those behind its hull of competing phases."]}}